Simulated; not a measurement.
{"series": "XPS lines: A vacancy of O, in a stack of amorphous SiO₂ between Ru(0001) electrodes with 1.1 more O per nm², by its depth", "what_changes": "its depth. The atom with the hole differs too, as each member says", "about": "These values are gathered from the members' own records, and the series may have further members that aren't given here. A pair of members is compared in the methods that have both. The methods disagree on it if two put it in opposite orders, each by more than any stated margin, and it's otherwise too close to tell if one is within that margin. Signs are counted likewise. A percentage is null where the mean size is within the margin. Agreement between methods doesn't show that they're right.", "quantities": [{"quantity": "the change that the defect makes in an atom's O 1s binding energy, in eV", "methods_and_checks": ["XPS binding energies by ΔSCF in VASP 6.6.1, with plane waves to 420 eV and PAW potentials, in the meta-GGA r²SCAN, the meta-GGA LAK and the GGA PBEsol, each self-consistent. A binding energy is the total energy with one core electron taken from one atom, less the ground state's, with the atoms held. The valence electrons relax about the hole. The hole is spherical and has no spin, and the other core electrons are frozen, so there are no multiplets, spin–orbit splittings, satellites or widths. The structures were relaxed beforehand in our DFT code's r²SCAN. The runs have the one k-point (¼, ¼, 0), 0.2 eV of Gaussian smearing and no spin. The electron goes to the Fermi level, so the cell stays neutral. The hole's periodic images are removed by this study's own model of a Gaussian charge between grounded plates, with the oxide's calculated optical permittivity. The metal's electrons screen the hole, partly on its own atom, whose gain is counted in the bands within about 1 eV of the Fermi level. Holes are made only in the metal and within about 5.5 Å of it, since in so small a cell a further one and its images can pull the oxide's conduction band down to the Fermi level. The defect has the lowest form that a search found near its site, from starts that were built by rule or proposed by learned potentials. It's named as it was built, and its bonds show what it became. Only a few of the added and near atoms have a hole. Most near ones were picked for a bond to an added atom or for the largest change of their potential in our DFT code, so they aren't typical. The Fermi level sets its charge. Its own images are removed by that model too, with the static permittivity and a charge that is fitted to the far atoms' levels. Each binding energy is calculated as a difference from the same line in a gas, and put on an absolute scale by the measured O 1s at 539.9 eV in H₂O (as given in Huang, J. Chem. Theory Comput., 20, 7990, 2024). A shift uses no measured value. Against measurements, this study's HSE06 values (r²SCAN's at metals) were off on average by 0.32 eV (28.4%) in 55 shifts of atoms at interfaces or defects (with the right sign in 50 of the 51 of 0.3 eV or more), 0.33 eV (12.1%) in 16 shifts between layers (with the right sign in 16 of the 16 of 0.3 eV or more) and 0.42 eV (42% of a typical shift of 1 eV) in 38 lines counted from another element's or from a metal's Fermi level. Our marks are 25% with nine right signs in ten for each of the first two groups, and 0.5 eV for the third. By those, the first misses. Without GeO₂'s values, whose miss led us to change Ge's PAW file, the first group was 0.29 eV (26.6%) off, and the first misses. 49 more measured values have no calculated one. A measured peak's assignment to a bonding is itself often inferred, and some were measured on another shell, as Ga's and Ge's 3d. Of the shifts in the first two groups, O's 12 were 0.50 eV (32.1%) off. As a test of the frozen core, HSE06's shifts between gas molecules were set against all-electron ΔSCF in PySCF: O 1s was, on average over 15 shifts, 0.02 eV (1%) off. Each value is one atom's, in one small model, and atoms of one bonding differ by a few tenths of an eV in a glass. The core is frozen but for the hole."], "members": [{"member": "a vacancy of O (built at O184), 3.8 Å into the amorphous SiO₂ from the electrode's outer plane at interface 1: O113, 2.6 Å from the defect's centre, with bonds to two Si", "r²SCAN": -0.43, "LAK": -0.42, "PBEsol": -0.41}, {"member": "a vacancy of O (built at O121), 3.8 Å into the amorphous SiO₂ from the electrode's outer plane at interface 2: O183, 2.1 Å from the defect's centre, with bonds to one Ru and one Si", "r²SCAN": -0.7, "LAK": -0.67, "PBEsol": -0.71}], "agreement": {"margin": 0.1, "all methods": {"on_each_member's_sign": {"agree": 2, "disagree": 0}, "on_each_pair's_order": {"agree": 1, "disagree": 0}}, "LAK against r²SCAN": {"on_each_member's_sign": {"agree": 2, "disagree": 0}, "on_each_pair's_order": {"agree": 1, "disagree": 0}, "mean_difference": 0.02, "mean_absolute_difference_as_percent_of_the_mean_size": 3.5, "mean_absolute_difference_in_changes_between_members_as_percent_of_their_mean_size": 7.4}, "PBEsol against r²SCAN": {"on_each_member's_sign": {"agree": 2, "disagree": 0}, "on_each_pair's_order": {"agree": 1, "disagree": 0}, "mean_difference": 0.005, "mean_absolute_difference_as_percent_of_the_mean_size": 2.7, "mean_absolute_difference_in_changes_between_members_as_percent_of_their_mean_size": 11.1}}}, {"quantity": "the change that the defect makes in an atom's Si 2p binding energy, in eV", "methods_and_checks": ["XPS binding energies by ΔSCF in VASP 6.6.1, with plane waves to 420 eV and PAW potentials, in the meta-GGA r²SCAN, the meta-GGA LAK and the GGA PBEsol, each self-consistent. A binding energy is the total energy with one core electron taken from one atom, less the ground state's, with the atoms held. The valence electrons relax about the hole. The hole is spherical and has no spin, and the other core electrons are frozen, so there are no multiplets, spin–orbit splittings, satellites or widths. The structures were relaxed beforehand in our DFT code's r²SCAN. The runs have the one k-point (¼, ¼, 0), 0.2 eV of Gaussian smearing and no spin. The electron goes to the Fermi level, so the cell stays neutral. The hole's periodic images are removed by this study's own model of a Gaussian charge between grounded plates, with the oxide's calculated optical permittivity. The metal's electrons screen the hole, partly on its own atom, whose gain is counted in the bands within about 1 eV of the Fermi level. Holes are made only in the metal and within about 5.5 Å of it, since in so small a cell a further one and its images can pull the oxide's conduction band down to the Fermi level. The defect has the lowest form that a search found near its site, from starts that were built by rule or proposed by learned potentials. It's named as it was built, and its bonds show what it became. Only a few of the added and near atoms have a hole. Most near ones were picked for a bond to an added atom or for the largest change of their potential in our DFT code, so they aren't typical. The Fermi level sets its charge. Its own images are removed by that model too, with the static permittivity and a charge that is fitted to the far atoms' levels. Each binding energy is calculated as a difference from the same line in a gas, and put on an absolute scale by the measured Si 2p at 107.3 eV in SiH₄ (as given in Ozaki, arXiv:1607.05544, 2016). A shift uses no measured value. Against measurements, this study's HSE06 values (r²SCAN's at metals) were off on average by 0.32 eV (28.4%) in 55 shifts of atoms at interfaces or defects (with the right sign in 50 of the 51 of 0.3 eV or more), 0.33 eV (12.1%) in 16 shifts between layers (with the right sign in 16 of the 16 of 0.3 eV or more) and 0.42 eV (42% of a typical shift of 1 eV) in 38 lines counted from another element's or from a metal's Fermi level. Our marks are 25% with nine right signs in ten for each of the first two groups, and 0.5 eV for the third. By those, the first misses. Without GeO₂'s values, whose miss led us to change Ge's PAW file, the first group was 0.29 eV (26.6%) off, and the first misses. 49 more measured values have no calculated one. A measured peak's assignment to a bonding is itself often inferred, and some were measured on another shell, as Ga's and Ge's 3d. Of the shifts in the first two groups, Si's 36 were 0.20 eV (10.8%) off. As a test of the frozen core, HSE06's shifts between gas molecules were set against all-electron ΔSCF in PySCF: Si 2p was, on average over 5 shifts, 0.26 eV (12%) too large. Each value is one atom's, in one small model, and atoms of one bonding differ by a few tenths of an eV in a glass. The core is frozen but for the hole."], "members": [{"member": "a vacancy of O (built at O184), 3.8 Å into the amorphous SiO₂ from the electrode's outer plane at interface 1: Si104, 1.3 Å from the defect's centre, with bonds to three O and one Si", "r²SCAN": -0.96, "LAK": -0.97, "PBEsol": -0.84}, {"member": "a vacancy of O (built at O184), 3.8 Å into the amorphous SiO₂ from the electrode's outer plane at interface 1: Si127, 1.3 Å from the defect's centre, with bonds to three O and one Si", "r²SCAN": -0.49, "LAK": -0.51, "PBEsol": -0.41}, {"member": "a vacancy of O (built at O121), 3.8 Å into the amorphous SiO₂ from the electrode's outer plane at interface 2: Si106, 1.2 Å from the defect's centre, with bonds to three O and one Si", "r²SCAN": -0.89, "LAK": -0.9, "PBEsol": -0.79}, {"member": "a vacancy of O (built at O121), 3.8 Å into the amorphous SiO₂ from the electrode's outer plane at interface 2: Si110, 1.4 Å from the defect's centre, with bonds to three O and one Si", "r²SCAN": -1.0, "LAK": -1.0, "PBEsol": -0.86}], "agreement": {"margin": 0.1, "all methods": {"on_each_member's_sign": {"agree": 4, "disagree": 0}, "on_each_pair's_order": {"agree": 3, "disagree": 0, "too_close_to_tell": 3}}, "LAK against r²SCAN": {"on_each_member's_sign": {"agree": 4, "disagree": 0}, "on_each_pair's_order": {"agree": 3, "disagree": 0, "too_close_to_tell": 3}, "mean_difference": -0.01, "mean_absolute_difference_as_percent_of_the_mean_size": 1.2, "mean_absolute_difference_in_changes_between_members_as_percent_of_their_mean_size": 3.8}, "PBEsol against r²SCAN": {"on_each_member's_sign": {"agree": 4, "disagree": 0}, "on_each_pair's_order": {"agree": 3, "disagree": 0, "too_close_to_tell": 3}, "mean_difference": 0.11, "mean_absolute_difference_as_percent_of_the_mean_size": 13.2, "mean_absolute_difference_in_changes_between_members_as_percent_of_their_mean_size": 12.5}}}]}